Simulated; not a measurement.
{"formula": "NpHICl", "space_group": "R3m", "property": "refractive index and optical absorption", "method": {"name": "r²SCAN+rVV10 by independent particles, moved to HSE06's gap, without excitons, local fields, phonons or spin–orbit coupling", "program": "dft", "known_error": "We have no test on magnets, and in our tests on 54 other crystals with direct gaps over 1.2 eV, it missed the refractive index measured below the gap by 3% on average."}, "notes": ["Spin–orbit coupling, which is left out, splits a partly filled f shell, and may change the gap and this spectrum markedly.", "The onsets share the error of HSE06's gap. We have no test on such magnets, and in our tests on four magnetic dioxides of actinides HSE06 missed the measured gap by 0.3 eV on average.", "The remaining notes are on the crystal's structure and ground state.", "A partly filled 5f shell has several states in r²SCAN, and a calculation can end in one that is up to 0.1 eV per atom above the lowest, with another gap and another ranking of the magnetic orders.", "The ground state's moments on neptunium are the spins alone, without the orbital moments that spin–orbit coupling brings. The real moments on neptunium, and their order, may be quite different, or they may vanish.", "r²SCAN puts the filled 5f levels of neptunium too high and the empty ones too low, so the real gap may be much wider than r²SCAN's, as it was by 1.5 to 2 eV in our tests of three dioxides.", "With spin–orbit coupling a gap in r²SCAN+rVV10 is usually too narrow, so it needn't be nearer the real one than the gap without.", "r²SCAN+rVV10 can choose the wrong magnetic order, or give one to a crystal that really has none."], "caution": "Some of these results are doubtful; see the notes after them.", "structure": {"cell": {"a": 4.004, "c": 21.303}, "sites": [["Np", "3a", 0, 0, 0], ["H", "3a", 0, 0, 0.337], ["I", "3a", 0, 0, 0.7703], ["Cl", "3a", 0, 0, 0.5867]], "relaxed_in": "r²SCAN+rVV10", "starting_structure": "a calculated one from the Alexandria database"}, "values": {"refractive_index_at_long_wavelengths": 2.11, "electronic_permittivity": 4.47, "refractive_index_at_589_nm": 2.18, "refractive_index_at_589_nm_by_polarisation": {"across c": 2.21, "along c": 2.12}, "birefringence_at_long_wavelengths": 0.075, "birefringence_at_589_nm": 0.094, "abbe_number": 22, "onset_of_direct_absorption_at_1_per_μm_eV": 3.46, "onset_above_band_gap_eV": 0.0, "onset_of_direct_absorption_at_10_per_μm_eV": 3.47, "direct_absorption_at_589_nm_per_μm": 0, "efficiency_of_an_ideal_solar_cell_0.5_μm_thick_by_direct_absorption_percent": 1.4}, "ground_state": {"method": "r²SCAN+rVV10", "program": "dft", "energy_above_hull_meV_per_atom": 2, "magnetic_order": "antiferromagnetic"}, "notes_on_the_results": {"notes": ["Every transition is moved up by 1.60 eV, which makes the least direct gap 3.46 eV, as in HSE06. That is also its band gap.", "The transition across r²SCAN+rVV10's least direct gap is forbidden or nearly so: its Kane energy 2|p|²/m is under 0.01 eV. The first transition at that point whose mean Kane energy is 1 eV or more lies 2.72 eV higher. But absorption is strong just above that gap, so the transition across the least direct gap doesn't describe the edge.", "The polarisations' onsets lie close together: their spread, from where one reaches 1 per μm to where all do, is 0.07 eV.", "Up to 10 eV, the mean ε₂, smoothed by 0.1 eV, has 5 peaks, of which the lowest in energy and the most prominent are 1.2 at 3.6 eV, 1.9 at 5.0 eV, 5.9 at 7.0 eV and 6.8 at 9.1 eV.", "In a magnet one shift for all transitions is crude, and those within an ion's own shell, which colour many such crystals, are missing. Its magnetic order, with its orbitals, has less symmetry than the given structure, and so adds to any difference between polarisations. Domains, or warmth, would average that part out. Local fields would lower the index and the absorption most for light polarised perpendicular to its layers. In our tests on four layered semiconductors, that index less the one within the layers was 0.2 to 0.6 too high, so a large birefringence may be half the real one, and a small one many times too small or of the wrong sign. With Np, spin–orbit coupling could lower the edge by anything from almost nothing to about 1.2 eV, and no value from this spectrum is corrected for that. If p, d or f levels of Np and I form a band edge, spin–orbit coupling mixes them, which can brighten a weak or forbidden transition, though not one that parity forbids. r²SCAN+rVV10 misplaces the f levels of Np, so the transitions from or to them are unreliable.", "The order of its spins splits polarisations that the given structure makes alike, so the spread of the onsets is unsure, and the birefringence may owe something to that order."]}, "run_times": {"this_property": ["HSE06 single point with band energies, 2 runs (16 atoms, 3×3×3 k-mesh, bands at 8 k-points, spin-polarised): 9.5 to 16 min each on 16 vCPUs.", "PBEsol+U single point, 2 runs (16 atoms, 6 k-points, spin-polarised): 11 to 32 s each on 4 vCPUs (AMD EPYC).", "PBEsol+U search for the lowest filling of the orbitals (16 atoms, 6 k-points, spin-polarised, light settings): 22 s on 4 vCPUs (AMD EPYC).", "r²SCAN+rVV10 single point with independent-particle optics, 2 runs (16 atoms, 128 k-points, spin-polarised): 4.6 min (1 k-point for the optics, 76 empty bands) and 35 min (121 empty bands, k·p interpolation between the k-points) on 16 vCPUs (Intel Xeon).", "Together these used 17 vCPU-hours."]}}